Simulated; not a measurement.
{"formula": "LaGa3SnS7", "space_group": "P2_1/c", "property": "Bader charges", "method": {"name": "r²SCAN, with Bader's analysis of the density", "program": "our DFT code", "known_error": "In our tests on over 100 crystals, our DFT code's and VASP's mean charges of an element differed by 0.01 e in the median, and by about 0.3 e at most, in perchlorates, where our DFT code's match a calculation with all the electrons."}, "notes": ["Sites are numbered by element in the order of the structure's list, and are given only where an element's atoms differ by 0.05 e or more.", "A Bader charge is not an oxidation state: in a salt it's usually smaller, and in an alloy it also counts how the atoms share the space.", "Our own script averages the atoms' charges, and gives any maximum of the density on a bond between two like atoms of a non-metal or metalloid to those atoms.", "The values leave out spin–orbit coupling.", "The remaining notes are on the crystal's structure and ground state.", "The gap in r²SCAN is typically 20 to 30% too narrow, by our tests."], "values": {"mean_charges_e": {"La": 2.02, "Ga": 1.33, "Sn": 1.13, "S": -1.02}, "charges_of_unlike_sites_e": {"S1": -1.1, "S2": -1.01, "S3": -1.08, "S4": -1.02, "S5": -0.95, "S6": -1.04, "S7": -0.94}, "mean_basin_volumes_Å3": {"La": 21.9, "Ga": 12.5, "Sn": 25.6, "S": 29.2}}, "structure": {"cell": {"a": 11.426, "b": 9.694, "c": 12.269, "beta": 121.35}, "sites": [["La", "4e", 0.0766, 0.0084, 0.2388], ["Ga", "4e", 0.0916, 0.7139, 0.0371], ["Ga", "4e", 0.2781, 0.117, 0.643], ["Ga", "4e", 0.3724, 0.0304, 0.1544], ["Sn", "4e", 0.4479, 0.7211, 0.9764], ["S", "4e", 0.084, 0.7079, 0.2133], ["S", "4e", 0.1006, 0.189, 0.6628], ["S", "4e", 0.1545, 0.5609, 0.5301], ["S", "4e", 0.2374, 0.5713, 0.0177], ["S", "4e", 0.3257, 0.226, 0.0353], ["S", "4e", 0.379, 0.0472, 0.3408], ["S", "4e", 0.4461, 0.0638, 0.8447]], "relaxed_in": "r²SCAN", "starting_structure": "a calculated one from the Open Quantum Materials Database"}, "ground_state": {"method": "r²SCAN", "program": "our DFT code", "energy_above_hull_meV_per_atom": 4, "magnetic_order": "none"}, "run_times": {"this_property": ["Our DFT code, r²SCAN single point with Bader charges (48 atoms, 36 k-points): 41 s on 16 vCPUs (AMD EPYC)."]}}